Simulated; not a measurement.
{"formula": "BaPt2ZnGa", "space_group": "I-4m2", "property": "optical response and colour of a metal", "method": {"name": "r²SCAN", "program": "dft", "known_error": "In our tests on 21 metals, its reflectance near 633 nm missed the measured one by 4 percentage points in the median, but by 19 to 28 in copper, TiN and AuAl₂, and in an earlier test by 38 in VN."}, "notes": ["The spectrum is that of independent particles, without local fields or spin–orbit coupling. The free electrons' damping isn't calculated, but taken as 0.1 eV. The transitions between bands are smeared by 0.1 eV, and their lifetimes, which would smooth peaks and dips, are left out.", "A reflectance is a flat surface's at normal incidence, and the colour is that of its mirror reflection in daylight. They and ε are means over polarisations. The film is free-standing and has that mean ε, and the sunlight is AM1.5G. The sphere is far smaller than the wavelength, and a value for a range is a mean over photon energy. The dip is the lowest clear local minimum from 390 to 750 nm, and its place is only rough.", "The lowest plasmon is taken as the first energy at which ε₁ rises through zero with an ε₂ under 2, or under 5 if that zero is sharp. The strongest peak of energy loss can lie far higher. Over 8 eV ε₁ often grazes zero, so the plasmon can be many eV wide, and another zero could have counted. Its energy hasn't been tested against measurement."], "values": {"unscreened_plasma_energy_of_free_electrons_eV": 5.11, "least_unscreened_plasma_energy_over_polarisations_eV": 4.5, "polarisation_of_plasmon_and_onset": "across c", "lowest_plasmon_eV": 11.75, "interband_onset_eV": null, "reflectance_percent": {"450 nm": 46, "550 nm": 49, "633 nm": 56, "650 nm": 58}, "permittivity_at_633_nm": {"ε1": -5.5, "ε2": 14}, "dip_in_reflectance": {"wavelength_nm": 440, "reflectance_percent": 45}, "interband_ε2": {"0.5 eV": 33, "0.75 eV": 33, "1 eV": 30, "1.25 eV": 20, "1.5 eV": 16, "2 eV": 13, "3 eV": 12, "5 eV": 5.0}, "plasmonic_quality_−ε1/ε2_at_633_nm": 0.4, "colour_CIELAB": {"L*": 76, "a*": 3, "b*": 5, "C*": 5}, "sunlight_absorbed_by_an_opaque_piece_percent": 40, "daylight_through_a_10_nm_film_percent": 34, "width_of_hyperbolic_range_eV": 0.0, "absorption_of_a_small_sphere_in_water_um2_per_um3": {"400 to 700 nm": 20, "700 to 1350 nm": 6.6}, "mean_interband_ε2_from_800_to_2500_nm": 27}, "structure": {"cell": {"a": 4.38, "c": 10.999}, "sites": [["Ba", "2a", 0, 0, 0], ["Pt", "4e", 0, 0, 0.372], ["Zn", "2c", 0, 0.5, 0.25], ["Ga", "2d", 0, 0.5, 0.75]], "relaxed_in": "r²SCAN", "starting_structure": "a calculated one from the Alexandria database"}, "ground_state": {"method": "r²SCAN", "program": "dft", "energy_above_hull_meV_per_atom": 48, "magnetic_order": "none"}, "notes_on_the_results": {"notes": ["The free electrons' plasma energy is 5.11 eV (5.4 across c and 4.5 along c). The plasmon is given for light polarised across c, where the crystal conducts best. That polarisation's ε₁ first rises through zero at 2.27 eV, but with an ε₂ of 12 that is too damped to count as a plasmon. The lowest zero that is sharp, or has little loss, is the plasmon at 11.75 eV.", "For light polarised across c, the ε₂ of the transitions between bands is already over 1 at 0.3 eV, the lowest energy that is looked at, so no onset is given. A clear window, in which it stays under 1 just above the plasmon, is looked for only where the plasmon lies under 5 eV.", "At 633 nm, by axis, ε is −3.3 + 12i across c and −9.9 + 17i along c. Depending on the polarisation, it reflects 52% across c and 65% along c, a contrast of 13 points.", "The absorption of a small sphere of it in water has no strong, clear peak between 0.5 and 5 eV, but rises to 92 μm² per μm³ by 5 eV. The sphere's plasmon needs ε₁ near −3.5 and a small ε₂.", "From 5.55 eV to 6.42 eV, ε₁ is negative for one polarisation and positive for another, and that is the widest of several such stretches. But to count as hyperbolic it has to be larger in size than ε₂ in both, and no such range is 0.05 eV wide. Within that stretch it comes nearest at 5.91 eV, where ε is −0.90 + 3.2i across c and 0.75 + 2.7i along c."]}, "run_times": {"this_property": ["r²SCAN single point with independent-particle optics (5 atoms, 576 k-points, 84 bands, k·p interpolation between the k-points): 66 s on 4 vCPUs (AMD EPYC)."]}}